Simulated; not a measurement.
{"formula": "Th4PaO10", "space_group": "I4/m", "property": "relaxed structure and formation energy", "method": {"name": "r²SCAN", "program": "dft", "known_error": "On compounds of Pa to Cm in our tests, with or without rVV10, it missed over 50 measured formation enthalpies by 0.07 to 0.08 eV per atom and 147 volumes by 2.2% on average. Its competing phases and elements may have used any of our builds. Put on one zero, their energies agreed within 0.13 meV per atom in nine of ten, but about one magnetic run in fifty ended in another state."}, "notes": ["A learned potential took the relaxation's first steps, and DFT finished it. No distortion of lower symmetry was looked for, except any that an order of spins or orbitals brings, so the crystal may be unstable against one.", "The values with spin–orbit coupling rest on a further run, with no atom moved and the spins started along c. All the others leave it out. With Pa to Cm we haven't tested the coupling's effect on the formation energy against measurement, and it can differ much between functionals and between programs.", "The hull is built from a list of measured and predicted phases of these elements, in the same method. Most of those were relaxed by a learned potential and then loosely by DFT, which in a few left the potential's cell as it was.", "In our tests the cohesive energies of Th to Cm missed by up to 1 eV per atom.", "A label such as O1 counts that element's sites, in the structure's order.", "The formation energy is relative to fcc Th, tetragonal Pa and O₂ molecules.", "Our list of phases has no other structure of this formula, so none was compared.", "Few compounds of Pa have been made, so a missing competing phase is likelier than usual.", "A partly filled 5f shell has several states in r²SCAN, and a calculation can end in one that is up to 0.1 eV per atom above the lowest, with another gap and another ranking of the magnetic orders.", "The moments on protactinium are the spins alone, without the orbital moment, which opposes the spin and is usually as large or larger. The real moments on protactinium, and their order, may be quite different, or they may vanish.", "Thorium and protactinium have no stable isotopes, so this crystal is radioactive.", "With spin–orbit coupling a gap in r²SCAN is usually too narrow, so it needn't be nearer the real one than the gap without.", "r²SCAN can choose the wrong magnetic order, or give one to a crystal that really has none."], "caution": "Some of these results are doubtful; see the notes after them.", "values": {"formation_energy_eV_per_atom": -4.113, "energy_above_hull_meV_per_atom": 8, "cohesive_energy_eV_per_atom": 8.02, "band_gap_eV": 0.47, "gap_is_direct": false, "least_direct_gap_eV": 0.62, "density_g_per_cm3": 10.07, "volume_Å3_per_atom": 14.5, "magnetic_order": "ferromagnetic", "kind_of_order_is_decided_in_this_method": false, "net_moment_μB_per_formula_unit": 1.0, "formation_energy_with_spin_orbit_eV_per_atom": -4.112, "band_gap_with_spin_orbit_eV": 0.37, "dimensions_of_bonding": 3, "is_polar": false, "nearest_neighbours_Å": {"Pa–O": 2.4, "Th–O": 2.42}, "neighbours": {"Th": "8 O (6 at 2.42 and 2 at 2.43 Å) [ThO₈ cube]", "Pa": "8 O at 2.40 Å [PaO₈ cube]", "O1": "4 Th at 2.42 Å", "O2": "1 Pa at 2.40 Å and 3 Th (2 at 2.42 and 1 at 2.43 Å)"}, "shortest_distances_of_other_pairs_Å": {"Th–Th": 3.94, "Th–Pa": 3.94}, "lowest_mixture_of_other_formulas": [{"formula": "ThO2", "space_group": "Fm-3m", "share_of_atoms": 0.8, "formation_energy_eV_per_atom": -4.194, "structure_is_from": "the Materials Project"}, {"formula": "PaO2", "space_group": "Fm-3m", "share_of_atoms": 0.2, "formation_energy_eV_per_atom": -3.833, "structure_is_from": "the Materials Project"}], "energy_above_that_mixture_meV_per_atom": 8}, "structure": {"cell": {"a": 8.828, "c": 5.583}, "sites": [["Th", "8h", 0.2007, 0.4, 0], ["Pa", "2a", 0, 0, 0], ["O", "4d", 0, 0.5, 0.25], ["O", "16i", 0.0995, 0.1983, 0.2477]], "relaxed_in": "r²SCAN", "before_relaxation": {"source": "a calculated one from the Alexandria database", "space_group": "I4/m", "cell": {"a": 8.843, "c": 5.592}, "sites": [["Th", "8h", 0.2007, 0.4, 0], ["Pa", "2a", 0, 0, 0], ["O", "4d", 0, 0.5, 0.25], ["O", "16i", 0.099, 0.1972, 0.2464]]}}, "notes_on_the_results": {"notes": ["Opposed spins lay about as low or lower in the rougher runs, and that order may not have been relaxed in the structure by which parallel spins then gained, so the kind of order isn't decided.", "Through its 8 O, Th shares edges with 9 Th and 3 Pa. Through its 8 O, Pa shares edges with 12 Th.", "A distortion to a lower symmetry strains the crystal by up to 0.4% and shifts atoms by up to 0.03 Å, which is averaged out in the structure that is given. Before that averaging, Pa has 8 O (4 at 2.37 and 4 at 2.43 Å).", "The band gap is indirect, from the zone-boundary point k = (1, 0, 0) to a point near k = (0.02, 0.29, 0.4). Both edges of the gap belong to the majority spin. The least direct gap within one spin lies at a point near k = (0.51, 0.11, 0.35). r²SCAN puts the filled 5f levels of protactinium too high and the empty ones too low, so the real gap may be much wider than r²SCAN's, as it was by 1.5 to 2 eV in our tests of three dioxides. Here k is in the reciprocal axes of the conventional cell.", "Spin–orbit coupling changes the gap by at most a third, and on average narrows the direct gaps by under a third of the least one, so the bands are taken not to be inverted by it."]}, "run_times": {"relaxation_and_ground_state": ["The learned potential PET-MAD, first guess at the structure, which DFT may not use (15 atoms): 10 s on 4 vCPUs (AMD EPYC).", "r²SCAN single point, 2 runs (15 atoms, spin-polarised): 19 s (96 k-points, light settings) and 39 s (45 k-points) on 4 vCPUs.", "r²SCAN single point, 5 runs (spin-polarised): from 8 s to 44 s (both of those: 30 atoms, 48 k-points, light settings) on 16 vCPUs, summing to 1.8 min.", "r²SCAN relaxation (15 atoms, 180 k-points, spin-polarised, 7 steps): 1.8 min on 16 vCPUs (Intel Xeon).", "r²SCAN single point (15 atoms, 96 k-points, light settings): 9 s on 4 vCPUs (AMD EPYC).", "r²SCAN single point, 5 runs (spin-polarised): from 44 s (15 atoms, 210 k-points) to 91 s (30 atoms, 120 k-points) on 16 vCPUs (Intel Xeon), summing to 5.9 min.", "r²SCAN relaxation (30 atoms, 60 k-points, spin-polarised, 7 steps): 94 s on 16 vCPUs (Intel Xeon).", "r²SCAN single point with band energies, 4 runs (15 atoms, spin-polarised): from 22 s (80 k-points, bands at 20 k-points) to 65 s (210 k-points, bands at 17 k-points) on 16 vCPUs, summing to 2.9 min.", "r²SCAN+SOC single point with band energies, 2 runs (15 atoms, 80 k-points): 77 s (with a search for the band edges over many further k-points) and 1.8 min (bands at 20 k-points) on 16 vCPUs.", "Together these used 4.6 vCPU-hours."]}}